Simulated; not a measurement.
{"formula": "C7H5ONS", "space_group": "P2_1", "property": "Bader charges", "method": {"name": "r²SCAN+rVV10, with Bader's analysis of the density", "program": "our DFT code", "known_error": "In our tests on over 100 crystals, our DFT code's and VASP's mean charges of an element differed by 0.01 e in the median, and by about 0.3 e at most, in perchlorates, where our DFT code's match a calculation with all the electrons."}, "notes": ["Sites are numbered by element in the order of the structure's list, and are given only where an element's atoms differ by 0.05 e or more.", "A Bader charge is not an oxidation state: in a salt it's usually smaller, and in an alloy it also counts how the atoms share the space.", "Our own script averages the atoms' charges, and gives any maximum of the density on a bond between two like atoms of a non-metal or metalloid to those atoms.", "The remaining notes are on the crystal's structure and ground state.", "In a crystal of molecules, the gap in r²SCAN+rVV10 was typically 35 to 45% narrower than by G₀W₀ in our tests."], "structure": {"cell": {"a": 4.307, "b": 8.89, "c": 8.272, "beta": 92.06}, "sites": [["C", "2a", 0.0525, 0, 0.1856], ["C", "2a", 0.0716, 0.7346, 0.6832], ["C", "2a", 0.0767, 0.1555, 0.198], ["C", "2a", 0.1173, 0.4136, 0.7114], ["C", "2a", 0.2431, 0.6492, 0.5769], ["C", "2a", 0.2666, 0.493, 0.5909], ["C", "2a", 0.356, 0.0771, 0.991], ["H", "2a", 0.0575, 0.8558, 0.6742], ["H", "2a", 0.1345, 0.2926, 0.7234], ["H", "2a", 0.3626, 0.7047, 0.4806], ["H", "2a", 0.3488, 0.3048, 0.0597], ["H", "2a", 0.4048, 0.4324, 0.5056], ["O", "2a", 0.2243, 0.9529, 0.0577], ["N", "2a", 0.2674, 0.1984, 0.075], ["S", "2a", 0.4178, 0.5648, 0.1657]], "relaxed_in": "r²SCAN+rVV10", "starting_structure": "a measured one from the Crystallography Open Database"}, "values": {"mean_charges_e": {"C": 0.22, "H": 0.16, "O": -1.14, "N": -1.32, "S": 0.08}, "charges_of_unlike_sites_e": {"C1": 0.42, "C2": 0.02, "C3": 0.4, "C4": 0.02, "C5": -0.02, "C6": -0.03, "C7": 0.75, "H1": 0.09, "H2": 0.1, "H3": 0.06, "H4": 0.5, "H5": 0.06}, "mean_basin_volumes_Å3": {"C": 10.1, "H": 5.8, "O": 13.6, "N": 13.3, "S": 31.3}}, "ground_state": {"method": "r²SCAN+rVV10", "program": "our DFT code", "energy_above_hull_meV_per_atom": 226, "magnetic_order": "none"}, "run_times": {"this_property": ["Our DFT code, r²SCAN+rVV10 single point with Bader charges (30 atoms, 126 k-points): 20 s on 16 vCPUs (AMD EPYC)."]}}